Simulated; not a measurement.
{"material": "amorphous Sb₁₉Ge₁₈Se₄₅Te₁₈", "nominal_atomic_percent": {"Ge": 18.0, "Sb": 19.0, "Se": 45.0, "Te": 18.0}, "how_its_cells_were_made": "A learned potential (a NEP) cooled 6 melts of about 100 atoms (starting temperature 1200 K) at 0.7 K/ps, under 0.3 GPa, and another, PET-MAD, annealed them. VASP, in r²SCAN+rVV10 without spin, then relaxed each glass's atoms and volume at 0 K. The melts were cooled under a load, which was chosen to bring six trial glasses near their measured densities. So fast a quench leaves more disorder than a real glass has, and the composition may really crystallise or unmix.", "cells": 6, "density": {"method": "The volume that VASP's r²SCAN+rVV10 gave after the learned potential's quench.", "known_error": "It was about 4% under the measured density in 32 chalcogenide glasses and films.", "g_per_cm3": 4.97}, "thermal_conductivity": {"method": "Calculated by the harmonic theory of Allen and Feldman, in r²SCAN+rVV10 without spin, by our plane-wave PAW DFT code. That relaxed each cell's atoms again at its volume, to 0.003 eV/Å, and found its force constants by perturbation theory, at 300 eV and Γ. They were interpolated to 4×4×4 wavevectors, with the long-ranged forces of the Born charges. A mode's diffusivity sums its couplings to the others by the heat flux, and we gave that sum's delta function a Gaussian's standard deviation of 0.34 to 0.35 meV, which is four spacings of the lower half of the modes. The modes have Bose–Einstein statistics, and the structure is frozen at every temperature. Anharmonicity, the long free paths of sound waves, any electrons' heat and a film's interfaces are left out.", "known_error": "It usually reads low, and it failed its check on changes. For about 35 chalcogenide glasses and films at room temperature, it gave a median of about 0.75 of the measured value, and 0.6 to 1.15 for eight in ten. Most bulk selenides read about 0.7, as did Ge₂Sb₂Te₅, the best-measured film, while one laboratory's films and two Te-rich glasses mostly read high. It followed the changes among bulk Ge–Ga–Se glasses, but among like tellurides it did worse than assuming none. Other temperatures are unchecked, and many such glasses soften or crystallise below 600 K.", "numerical_tests": "In tests on about ten chalcogenide cells, another k-point moved the value at 300 K by up to 4%, and the recommended 500 eV by about 1% at most. Leaving out the Born charges' forces lowered it by 2 to 6%. VASP's force constants, with our own sum, gave 7% more in one cell. Twice the atoms moved GeSe₂'s by −1 ± 3%.", "cautions": ["Some of these results are doubtful; see the notes after them."], "at_300_k_w_per_m_k": 0.139, "its_standard_error_over_the_cells": 0.001, "by_cell_at_300_k_w_per_m_k": {"1": 0.136, "2": 0.138, "3": 0.138, "4": 0.137, "5": 0.143, "6": 0.14}, "thermal_diffusivity_at_300_k_mm2_per_s": 0.11, "by_temperature_w_per_m_k": {"100 K": 0.128, "150 K": 0.134, "200 K": 0.137, "250 K": 0.138, "300 K": 0.139, "400 K": 0.139, "500 K": 0.14, "600 K": 0.14}, "notes_on_the_results": {"cautions": ["In cell 6, some interpolated modes away from Γ are imaginary, and are left out."]}}, "minimum_thermal_conductivity": {"method": "Cahill and Pohl's formula, for comparison, with the speeds of sound from Voigt's averages of VASP's r²SCAN+rVV10 elastic constants. For those a learned potential proposed how the ions follow a strain.", "known_error": "It reads high. For about 35 chalcogenides, the value at 300 K was a median 1.3 times the measured one, and 1.1 to 2.1 for eight in ten. Such cells' Young's moduli average about 14% under the measured ones, so the speeds are probably a little low.", "longitudinal_and_transverse_speeds_km_per_s": [2.2, 1.2], "at_300_k_w_per_m_k": 0.25, "at_high_temperature_w_per_m_k": 0.26}, "thermodynamics": {"method": "Our harmonic sums over the same r²SCAN+rVV10 modes of our DFT code, at constant volume.", "known_error": "They weren't checked against measurements. They leave out anharmonicity, expansion, the glass transition and the configurational entropy.", "heat_capacity_j_per_g_k": {"100 K": 0.195, "150 K": 0.226, "200 K": 0.241, "250 K": 0.248, "300 K": 0.253, "400 K": 0.257, "500 K": 0.259, "600 K": 0.261}, "vibrational_entropy_at_300_k_j_per_k_and_mole_of_atoms": 44.0, "zero_point_energy_mev_per_atom": 23.6}, "vibrations": {"method": "Our sums over the same harmonic r²SCAN+rVV10 modes and Allen–Feldman diffusivities of our DFT code, with the cells pooled. A participation ratio is 1 where all atoms share a mode's energy equally.", "known_error": "They weren't checked against measurements. In four cells of various glasses, VASP's wavenumbers agreed within about 5 cm⁻¹ (root mean square). So small a cell describes the lowest band poorly, and overstates a localised mode's participation ratio.", "columns": ["per cent of the modes", "their mean diffusivity in mm²/s", "per cent of the conductivity at 300 K", "their mean participation ratio at Γ", "per cent of the infrared intensity at Γ, by the Born charges of every cell"], "by_wavenumber_per_cm": {"0 to 20": [2.9, 0.47, 12.7, 0.37, 0.5], "20 to 40": [9.9, 0.273, 25.4, 0.45, 2.6], "40 to 60": [12.6, 0.192, 22.6, 0.46, 3.6], "60 to 80": [12.4, 0.138, 16.1, 0.45, 4.7], "80 to 100": [10.8, 0.096, 9.6, 0.39, 6.6], "100 to 120": [7.1, 0.064, 4.2, 0.29, 7.1], "120 to 140": [4.8, 0.038, 1.7, 0.17, 7.2], "140 to 160": [5.4, 0.032, 1.6, 0.13, 9.1], "160 to 180": [6.4, 0.03, 1.7, 0.13, 10.6], "180 to 200": [6.6, 0.031, 1.8, 0.15, 10.5], "200 to 220": [5.5, 0.018, 0.9, 0.1, 6.2], "220 to 240": [3.1, 0.011, 0.3, 0.07, 5.5], "240 to 260": [3.3, 0.016, 0.4, 0.07, 8.8], "260 to 280": [4.0, 0.017, 0.5, 0.07, 8.0], "280 to 300": [3.8, 0.014, 0.4, 0.07, 6.4], "300 to 320": [1.5, 0.005, 0.1, 0.05, 2.5], "320 to 340": [0.1, 0.001, 0.0, 0.02, 0.1]}}, "dielectric_response": {"method": "Perturbation theory in r²SCAN+rVV10 by our DFT code, on one shifted k-point, with the ions' part from the harmonic modes at Γ. One soft mode can dominate that part in a cell, so these are medians over every cell.", "known_error": "These weren't checked against measurements, and defect levels in a quenched cell's gap can inflate them. In 99 chalcogenide cells the electronic constant was a median 6% above that of a method in VASP, and the static one 9%. In every cell, the program warned that the k-points may be too few for this response.", "electronic_dielectric_constant": 10.2, "static_dielectric_constant": 21.5, "mean_born_charges_e": {"Ge": 2.41, "Sb": 2.84, "Se": -1.74, "Te": -1.16}}, "run_times": ["r²SCAN+rVV10 relaxation, perturbation theory with a field and Allen–Feldman sums in our DFT code, 6 runs (98 to 102 atoms): 982 to 3,536 s each on 16 vCPUs (AMD EPYC)."]}